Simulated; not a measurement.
{"formula": "ZrRuSi", "space_group": "Pnma", "property": "orbital make-up of the electronic states", "method": {"name": "r²SCAN, with Löwdin's projections of the states", "program": "our DFT code", "known_error": "In our tests on 61 crystals, our DFT code and VASP agreed within 0.05 eV on a centre and 1 point on a share nine times in ten, but another choice of orbitals often changes a share by 10 to 60% of itself, and typically moves a centre by 0.1 eV, or by 0.3 for an early metal's d and 0.7 for a metal's p."}, "notes": ["Our DFT code projects the states on free atoms' orbitals, made orthogonal by Löwdin's method, and our own script averages over energy, so counts and shares are approximate.", "A shell's centre is the mean energy of the middle 80% of its filled states, over all its element's atoms, and its marks are the means around their 10% and 90% points. Its count includes its share of the bonds, so a formally empty shell has one too.", "Energies are from the Fermi level, and states are counted down to −12 eV, or −17 for Zr 4d and Si 3p. A shell may have gaps between its marks, so its centre is a mean and needn't be a level. Weight in a distant band can pull a mark far out, and the centre too.", "Densities of states are of both spins, and are converged to about 5%, except beside narrow peaks and in dips. Those at the Fermi level are averaged over about 0.1 eV, so beside a steep edge they take in its tail.", "The rest of the states lies in shells that aren't named, such as most elements' outer s, or in no orbital, as between the atoms. Most metals' empty p shells aren't projected on, so their neighbours' counts and shares take in part of that weight."], "values": {"filled_shells": {"Zr 4d": {"electrons_per_atom": 3.0, "centre_eV": -2.45, "lower_mark_eV": -6.2, "upper_mark_eV": -0.6}, "Ru 4d": {"electrons_per_atom": 7.4, "centre_eV": -2.69, "lower_mark_eV": -5.0, "upper_mark_eV": -0.9}, "Si 3p": {"electrons_per_atom": 2.9, "centre_eV": -3.54, "lower_mark_eV": -5.3, "upper_mark_eV": -0.9}}, "states_at_the_fermi_level_per_eV_per_atom": 0.31, "mean_states_per_eV_per_atom_in_ranges_from_the_fermi_level": {"−1.5 to 0 eV": 0.79, "−0.3 to 0 eV": 0.38, "0 to 0.3 eV": 0.42, "0 to 1.5 eV": 0.51}, "shares_at_the_fermi_level_percent": {"Zr 4d": 41, "Ru 4d": 37, "Si 3p": 13, "the rest": 9}, "states_at_the_fermi_level_per_eV_per_atom_of_its_element": {"Zr 4d": 0.38, "Ru 4d": 0.34, "Si 3p": 0.12}}, "structure": {"cell": {"a": 6.511, "b": 4.094, "c": 7.257}, "sites": [["Zr", "4c", -0.0004, 0.25, 0.1937], ["Ru", "4c", 0.1575, 0.25, 0.5632], ["Si", "4c", 0.2876, 0.25, 0.8882]], "relaxed_in": "r²SCAN", "starting_structure": "a calculated one from the Open Quantum Materials Database"}, "ground_state": {"method": "r²SCAN", "program": "our DFT code", "energy_above_hull_meV_per_atom": 15, "magnetic_order": "none"}, "notes_on_the_results": {"notes": ["Within 1.5 eV of the Fermi level the density of states, per eV and atom and averaged over about 0.1 eV, is highest (1.09) at −1.30 eV. Within 1.5 eV of the Fermi level it is lowest (0.30) at −0.05 eV.", "The remaining notes are on the crystal's structure and ground state.", "The crystal lies 15 meV per atom above another structure of this formula, one built by analogy with a form of HfRuSi, in space group Ima2."]}, "run_times": {"this_property": ["Our DFT code, r²SCAN single point with density of states (12 atoms, 270 k-points, 1,440-point k-mesh for the density of states): 29 s on 16 vCPUs (AMD EPYC)."]}}